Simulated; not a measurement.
{"series": "on several surfaces: HfCp(NMe₂)₃ binds at X–H and loses NMe₂ as HNMe₂", "what_changes": "the surface", "about": "These values are gathered from the members' own records, and the series may have further members that aren't given here. A pair of members is compared in the methods that have both. The methods disagree on it if two put it in opposite orders, each by more than any stated margin, and it's otherwise too close to tell if one is within that margin. Signs are counted likewise. A percentage is null where the mean size is within the margin. Agreement between methods doesn't show that they're right.", "quantities": [{"quantity": "the barrier from the lowest earlier minimum on the surface to the saddle, in eV", "methods_and_checks": ["Plane-wave PAW DFT on slabs in VASP 6.6.1, with no zero-point terms. A learned potential proposed the structures, r²SCAN+rVV10 converged them, and any other method is a single point on those. This sort of step missed our check against measurements. Against 4 measured apparent activation energies, of silanes with silica's OH and of water with Al–CH₃, with zero-point terms added, r²SCAN+rVV10 was off by 0.27 eV on average (31% of their mean size), and too low in 2. On the same structures the error was 0.26 eV (30%) in HSE06-D3(BJ), 0.28 eV (33%) in rev-vdW-DF2, 0.48 eV (56%) in RPBE. Of 5 differences over 0.3 eV between those cases, r²SCAN+rVV10 had the right sign in 3, and was off by 0.45 eV (55%) on average. One reference was measured in supercritical CO₂, and one is our slope through two measured rates. No barrier of a metal precursor, or on a nitride, was checked. As a rough test of energies, one molecule's ligand exchanges in r²SCAN+rVV10 released this share of a whole cycle's measured heat, which includes the film's condensation: 72% for Al₂O₃. These checks, and any counts of repeated searches, are from calculations in our DFT code, another code. On our DFT code's structures for 81 cases, VASP's barriers and energies differed from that code's by a mean 0.016 eV in r²SCAN+rVV10 (1.4% of their mean size), by 0.009 eV or less in HSE06-D3(BJ) and RPBE (under 1%), and by 0.031 eV in rev-vdW-DF2 (3%). In the 38 quickest of 64 cases that were repeated whole, r²SCAN+rVV10's values differed by a median 0.013 eV (1%). But three of those searches ended with another path or site, and had values up to fourfold, or 1.5 eV, apart. RPBE has no dispersion term, so can put a state that dispersion binds, as it does a large adsorbed molecule, far too high. The methods' agreement is therefore also counted without it."], "members": [{"member": "amorphous HfO₂ with 6.7 OH per nm²", "note": "A path with no barrier was found."}, {"member": "amorphous InGaZnO₄ with 6.9 OH per nm²", "note": "Its own record lists a doubt. It lies at whichever site of one amorphous patch its own search chose, so a difference from another member can be that of their sites.", "r²SCAN+rVV10": 1.21, "HSE06-D3(BJ)": 1.24, "rev-vdW-DF2": 1.18, "RPBE": 1.15}, {"member": "amorphous Ta₂O₅ with 4.7 OH per nm²", "note": "A path with no barrier was found."}, {"member": "hydroxylated hexagonal La₂O₃(0001), with 10.0 OH per nm²", "r²SCAN+rVV10": 0.3, "HSE06-D3(BJ)": 0.3, "rev-vdW-DF2": 0.26, "RPBE": 0.14}, {"member": "hydroxylated monoclinic HfO₂(001), with 7.6 bridging OH per nm²", "note": "Only a later part of the step has a saddle."}, {"member": "hydroxylated monoclinic ZrO₂(-111), with 4.5 bridging OH per nm²", "r²SCAN+rVV10": 0.37, "HSE06-D3(BJ)": 0.31, "rev-vdW-DF2": 0.29, "RPBE": 0.12}, {"member": "hydroxylated monoclinic ZrO₂(001), with 7.5 bridging OH per nm²", "note": "Its own record lists a doubt.", "r²SCAN+rVV10": 0.22, "HSE06-D3(BJ)": 0.31, "rev-vdW-DF2": 0.15, "RPBE": -0.04}], "agreement": {"margin": 0.03, "all methods but RPBE": {"on_each_member's_sign": {"agree": 4, "disagree": 0}, "on_each_pair's_order": {"agree": 3, "disagree": 0, "too_close_to_tell": 3}}, "all methods": {"on_each_member's_sign": {"agree": 3, "disagree": 1}, "on_each_pair's_order": {"agree": 3, "disagree": 0, "too_close_to_tell": 3}}, "HSE06-D3(BJ) against r²SCAN+rVV10": {"on_each_member's_sign": {"agree": 4, "disagree": 0}, "on_each_pair's_order": {"agree": 3, "disagree": 0, "too_close_to_tell": 3}, "mean_difference": 0.015, "mean_absolute_difference_as_percent_of_the_mean_size": 8.6, "mean_absolute_difference_in_changes_between_members_as_percent_of_their_mean_size": 15.8}, "rev-vdW-DF2 against r²SCAN+rVV10": {"on_each_member's_sign": {"agree": 4, "disagree": 0}, "on_each_pair's_order": {"agree": 5, "disagree": 0, "too_close_to_tell": 1}, "mean_difference": -0.055, "mean_absolute_difference_as_percent_of_the_mean_size": 10.5, "mean_absolute_difference_in_changes_between_members_as_percent_of_their_mean_size": 5.9}, "RPBE against r²SCAN+rVV10": {"on_each_member's_sign": {"agree": 3, "disagree": 1}, "on_each_pair's_order": {"agree": 5, "disagree": 0, "too_close_to_tell": 1}, "mean_difference": -0.182, "mean_absolute_difference_as_percent_of_the_mean_size": 34.8, "mean_absolute_difference_in_changes_between_members_as_percent_of_their_mean_size": 22.7}}}, {"quantity": "the largest rise on the whole way from the reactants to the products, any desorption included, in eV", "methods_and_checks": ["Plane-wave PAW DFT on slabs in VASP 6.6.1, with no zero-point terms. A learned potential proposed the structures, r²SCAN+rVV10 converged them, and any other method is a single point on those. This sort of step missed our check against measurements. Against 4 measured apparent activation energies, of silanes with silica's OH and of water with Al–CH₃, with zero-point terms added, r²SCAN+rVV10 was off by 0.27 eV on average (31% of their mean size), and too low in 2. On the same structures the error was 0.26 eV (30%) in HSE06-D3(BJ), 0.28 eV (33%) in rev-vdW-DF2, 0.48 eV (56%) in RPBE. Of 5 differences over 0.3 eV between those cases, r²SCAN+rVV10 had the right sign in 3, and was off by 0.45 eV (55%) on average. One reference was measured in supercritical CO₂, and one is our slope through two measured rates. No barrier of a metal precursor, or on a nitride, was checked. As a rough test of energies, one molecule's ligand exchanges in r²SCAN+rVV10 released this share of a whole cycle's measured heat, which includes the film's condensation: 72% for Al₂O₃. These checks, and any counts of repeated searches, are from calculations in our DFT code, another code. On our DFT code's structures for 81 cases, VASP's barriers and energies differed from that code's by a mean 0.016 eV in r²SCAN+rVV10 (1.4% of their mean size), by 0.009 eV or less in HSE06-D3(BJ) and RPBE (under 1%), and by 0.031 eV in rev-vdW-DF2 (3%). In the 38 quickest of 64 cases that were repeated whole, r²SCAN+rVV10's values differed by a median 0.013 eV (1%). But three of those searches ended with another path or site, and had values up to fourfold, or 1.5 eV, apart. RPBE has no dispersion term, so can put a state that dispersion binds, as it does a large adsorbed molecule, far too high. The methods' agreement is therefore also counted without it."], "members": [{"member": "amorphous HfO₂ with 6.7 OH per nm²", "note": "A path with no barrier was found. The rise from the adsorbed complex is unknown."}, {"member": "amorphous InGaZnO₄ with 6.9 OH per nm²", "note": "Its own record lists a doubt. It lies at whichever site of one amorphous patch its own search chose, so a difference from another member can be that of their sites.", "r²SCAN+rVV10": 1.21, "HSE06-D3(BJ)": 1.24, "rev-vdW-DF2": 1.18, "RPBE": 1.46}, {"member": "amorphous Ta₂O₅ with 4.7 OH per nm²", "note": "A path with no barrier was found. The rise from the adsorbed complex is unknown."}, {"member": "hydroxylated hexagonal La₂O₃(0001), with 10.0 OH per nm²", "r²SCAN+rVV10": 0.3, "HSE06-D3(BJ)": 0.3, "rev-vdW-DF2": 0.26, "RPBE": 1.5}, {"member": "hydroxylated monoclinic HfO₂(001), with 7.6 bridging OH per nm²", "note": "Only a later part of the step has a saddle."}, {"member": "hydroxylated monoclinic ZrO₂(-111), with 4.5 bridging OH per nm²", "r²SCAN+rVV10": 0.37, "HSE06-D3(BJ)": 0.31, "rev-vdW-DF2": 0.29, "RPBE": 1.34}, {"member": "hydroxylated monoclinic ZrO₂(001), with 7.5 bridging OH per nm²", "note": "Its own record lists a doubt.", "r²SCAN+rVV10": 0.22, "HSE06-D3(BJ)": 0.31, "rev-vdW-DF2": 0.15, "RPBE": 2.18}], "agreement": {"margin": 0.03, "all methods but RPBE": {"on_each_member's_sign": {"agree": 4, "disagree": 0}, "on_each_pair's_order": {"agree": 3, "disagree": 0, "too_close_to_tell": 3}}, "all methods": {"on_each_member's_sign": {"agree": 4, "disagree": 0}, "on_each_pair's_order": {"agree": 1, "disagree": 5}}, "HSE06-D3(BJ) against r²SCAN+rVV10": {"on_each_member's_sign": {"agree": 4, "disagree": 0}, "on_each_pair's_order": {"agree": 3, "disagree": 0, "too_close_to_tell": 3}, "mean_difference": 0.015, "mean_absolute_difference_as_percent_of_the_mean_size": 8.6, "mean_absolute_difference_in_changes_between_members_as_percent_of_their_mean_size": 15.8}, "rev-vdW-DF2 against r²SCAN+rVV10": {"on_each_member's_sign": {"agree": 4, "disagree": 0}, "on_each_pair's_order": {"agree": 5, "disagree": 0, "too_close_to_tell": 1}, "mean_difference": -0.055, "mean_absolute_difference_as_percent_of_the_mean_size": 10.5, "mean_absolute_difference_in_changes_between_members_as_percent_of_their_mean_size": 5.9}, "RPBE against r²SCAN+rVV10": {"on_each_member's_sign": {"agree": 4, "disagree": 0}, "on_each_pair's_order": {"agree": 1, "disagree": 5}, "mean_difference": 1.09, "mean_absolute_difference_as_percent_of_the_mean_size": 208.6, "mean_absolute_difference_in_changes_between_members_as_percent_of_their_mean_size": 176.3}}}, {"quantity": "the saddle's energy from the gas, in eV", "methods_and_checks": ["Plane-wave PAW DFT on slabs in VASP 6.6.1, with no zero-point terms. A learned potential proposed the structures, r²SCAN+rVV10 converged them, and any other method is a single point on those. This sort of step missed our check against measurements. Against 4 measured apparent activation energies, of silanes with silica's OH and of water with Al–CH₃, with zero-point terms added, r²SCAN+rVV10 was off by 0.27 eV on average (31% of their mean size), and too low in 2. On the same structures the error was 0.26 eV (30%) in HSE06-D3(BJ), 0.28 eV (33%) in rev-vdW-DF2, 0.48 eV (56%) in RPBE. Of 5 differences over 0.3 eV between those cases, r²SCAN+rVV10 had the right sign in 3, and was off by 0.45 eV (55%) on average. One reference was measured in supercritical CO₂, and one is our slope through two measured rates. No barrier of a metal precursor, or on a nitride, was checked. As a rough test of energies, one molecule's ligand exchanges in r²SCAN+rVV10 released this share of a whole cycle's measured heat, which includes the film's condensation: 72% for Al₂O₃. These checks, and any counts of repeated searches, are from calculations in our DFT code, another code. On our DFT code's structures for 81 cases, VASP's barriers and energies differed from that code's by a mean 0.016 eV in r²SCAN+rVV10 (1.4% of their mean size), by 0.009 eV or less in HSE06-D3(BJ) and RPBE (under 1%), and by 0.031 eV in rev-vdW-DF2 (3%). In the 38 quickest of 64 cases that were repeated whole, r²SCAN+rVV10's values differed by a median 0.013 eV (1%). But three of those searches ended with another path or site, and had values up to fourfold, or 1.5 eV, apart. RPBE has no dispersion term, so can put a state that dispersion binds, as it does a large adsorbed molecule, far too high. The methods' agreement is therefore also counted without it."], "members": [{"member": "amorphous HfO₂ with 6.7 OH per nm²", "note": "A path with no barrier was found."}, {"member": "amorphous InGaZnO₄ with 6.9 OH per nm²", "note": "Its own record lists a doubt. It lies at whichever site of one amorphous patch its own search chose, so a difference from another member can be that of their sites.", "r²SCAN+rVV10": -1.4, "HSE06-D3(BJ)": -1.25, "rev-vdW-DF2": -1.05, "RPBE": 1.46}, {"member": "amorphous Ta₂O₅ with 4.7 OH per nm²", "note": "A path with no barrier was found."}, {"member": "hydroxylated hexagonal La₂O₃(0001), with 10.0 OH per nm²", "r²SCAN+rVV10": -1.15, "HSE06-D3(BJ)": -1.31, "rev-vdW-DF2": -0.86, "RPBE": 1.5}, {"member": "hydroxylated monoclinic HfO₂(001), with 7.6 bridging OH per nm²", "note": "Only a later part of the step has a saddle."}, {"member": "hydroxylated monoclinic ZrO₂(-111), with 4.5 bridging OH per nm²", "r²SCAN+rVV10": -1.21, "HSE06-D3(BJ)": -1.42, "rev-vdW-DF2": -0.9, "RPBE": 1.34}, {"member": "hydroxylated monoclinic ZrO₂(001), with 7.5 bridging OH per nm²", "note": "Its own record lists a doubt.", "r²SCAN+rVV10": -1.15, "HSE06-D3(BJ)": -1.27, "rev-vdW-DF2": -0.82, "RPBE": 1.74}], "agreement": {"margin": 0.03, "all methods but RPBE": {"on_each_member's_sign": {"agree": 4, "disagree": 0}, "on_each_pair's_order": {"agree": 2, "disagree": 2, "too_close_to_tell": 2}}, "all methods": {"on_each_member's_sign": {"agree": 0, "disagree": 4}, "on_each_pair's_order": {"agree": 2, "disagree": 2, "too_close_to_tell": 2}}, "HSE06-D3(BJ) against r²SCAN+rVV10": {"on_each_member's_sign": {"agree": 4, "disagree": 0}, "on_each_pair's_order": {"agree": 2, "disagree": 2, "too_close_to_tell": 2}, "mean_difference": -0.085, "mean_absolute_difference_as_percent_of_the_mean_size": 13.0, "mean_absolute_difference_in_changes_between_members_as_percent_of_their_mean_size": 138.3}, "rev-vdW-DF2 against r²SCAN+rVV10": {"on_each_member's_sign": {"agree": 4, "disagree": 0}, "on_each_pair's_order": {"agree": 5, "disagree": 0, "too_close_to_tell": 1}, "mean_difference": 0.32, "mean_absolute_difference_as_percent_of_the_mean_size": 26.1, "mean_absolute_difference_in_changes_between_members_as_percent_of_their_mean_size": 24.7}, "RPBE against r²SCAN+rVV10": {"on_each_member's_sign": {"agree": 0, "disagree": 4}, "on_each_pair's_order": {"agree": 4, "disagree": 1, "too_close_to_tell": 1}, "mean_difference": 2.74, "mean_absolute_difference_as_percent_of_the_mean_size": 223.0, "mean_absolute_difference_in_changes_between_members_as_percent_of_their_mean_size": 151.9}}}, {"quantity": "the adsorption energy, in eV", "methods_and_checks": ["Plane-wave PAW DFT on slabs in VASP 6.6.1, with no zero-point terms. A learned potential proposed the structures, r²SCAN+rVV10 converged them, and any other method is a single point on those. This sort of step missed our check against measurements. Against 4 measured apparent activation energies, of silanes with silica's OH and of water with Al–CH₃, with zero-point terms added, r²SCAN+rVV10 was off by 0.27 eV on average (31% of their mean size), and too low in 2. On the same structures the error was 0.26 eV (30%) in HSE06-D3(BJ), 0.28 eV (33%) in rev-vdW-DF2, 0.48 eV (56%) in RPBE. Of 5 differences over 0.3 eV between those cases, r²SCAN+rVV10 had the right sign in 3, and was off by 0.45 eV (55%) on average. One reference was measured in supercritical CO₂, and one is our slope through two measured rates. No barrier of a metal precursor, or on a nitride, was checked. As a rough test of energies, one molecule's ligand exchanges in r²SCAN+rVV10 released this share of a whole cycle's measured heat, which includes the film's condensation: 72% for Al₂O₃. These checks, and any counts of repeated searches, are from calculations in our DFT code, another code. On our DFT code's structures for 81 cases, VASP's barriers and energies differed from that code's by a mean 0.016 eV in r²SCAN+rVV10 (1.4% of their mean size), by 0.009 eV or less in HSE06-D3(BJ) and RPBE (under 1%), and by 0.031 eV in rev-vdW-DF2 (3%). In the 38 quickest of 64 cases that were repeated whole, r²SCAN+rVV10's values differed by a median 0.013 eV (1%). But three of those searches ended with another path or site, and had values up to fourfold, or 1.5 eV, apart. RPBE has no dispersion term, so can put a state that dispersion binds, as it does a large adsorbed molecule, far too high. The methods' agreement is therefore also counted without it."], "members": [{"member": "amorphous HfO₂ with 6.7 OH per nm²", "note": "In its adsorbed state a bond of the surface's own has already changed. It lies at whichever site of one amorphous patch its own search chose, so a difference from another member can be that of their sites.", "r²SCAN+rVV10": -1.66, "HSE06-D3(BJ)": -1.59, "rev-vdW-DF2": -1.38, "RPBE": 0.31}, {"member": "amorphous InGaZnO₄ with 6.9 OH per nm²", "note": "Its own record lists a doubt. It lies at whichever site of one amorphous patch its own search chose, so a difference from another member can be that of their sites.", "r²SCAN+rVV10": -2.61, "HSE06-D3(BJ)": -2.49, "rev-vdW-DF2": -2.23, "RPBE": 0.3}, {"member": "amorphous Ta₂O₅ with 4.7 OH per nm²", "note": "It lies at whichever site of one amorphous patch its own search chose, so a difference from another member can be that of their sites.", "r²SCAN+rVV10": -1.54, "HSE06-D3(BJ)": -1.68, "rev-vdW-DF2": -1.36, "RPBE": 0.2}, {"member": "hydroxylated hexagonal La₂O₃(0001), with 10.0 OH per nm²", "note": "In its adsorbed state a bond of the surface's own has already changed.", "r²SCAN+rVV10": -1.45, "HSE06-D3(BJ)": -1.61, "rev-vdW-DF2": -1.12, "RPBE": 1.37}, {"member": "hydroxylated monoclinic HfO₂(001), with 7.6 bridging OH per nm²", "note": "Its own record lists a doubt. Its path starts with one bond already parted, for which no saddle was located. Its barrier is out of a deeper well, in which a bond has already changed.", "r²SCAN+rVV10": -1.5, "HSE06-D3(BJ)": -1.61, "rev-vdW-DF2": -1.05, "RPBE": 2.01}, {"member": "hydroxylated monoclinic ZrO₂(-111), with 4.5 bridging OH per nm²", "note": "In its adsorbed state a bond of the surface's own has already changed.", "r²SCAN+rVV10": -1.57, "HSE06-D3(BJ)": -1.72, "rev-vdW-DF2": -1.2, "RPBE": 1.22}, {"member": "hydroxylated monoclinic ZrO₂(001), with 7.5 bridging OH per nm²", "note": "Its own record lists a doubt. In its adsorbed state a ligand has slipped on its centre.", "r²SCAN+rVV10": -1.37, "HSE06-D3(BJ)": -1.58, "rev-vdW-DF2": -0.97, "RPBE": 2.18}], "agreement": {"margin": 0.03, "all methods but RPBE": {"on_each_member's_sign": {"agree": 7, "disagree": 0}, "on_each_pair's_order": {"agree": 12, "disagree": 4, "too_close_to_tell": 5}}, "all methods": {"on_each_member's_sign": {"agree": 0, "disagree": 7}, "on_each_pair's_order": {"agree": 10, "disagree": 5, "too_close_to_tell": 6}}, "HSE06-D3(BJ) against r²SCAN+rVV10": {"on_each_member's_sign": {"agree": 7, "disagree": 0}, "on_each_pair's_order": {"agree": 12, "disagree": 2, "too_close_to_tell": 7}, "mean_difference": -0.0829, "mean_absolute_difference_as_percent_of_the_mean_size": 8.2, "mean_absolute_difference_in_changes_between_members_as_percent_of_their_mean_size": 35.4}, "rev-vdW-DF2 against r²SCAN+rVV10": {"on_each_member's_sign": {"agree": 7, "disagree": 0}, "on_each_pair's_order": {"agree": 18, "disagree": 1, "too_close_to_tell": 2}, "mean_difference": 0.341, "mean_absolute_difference_as_percent_of_the_mean_size": 20.4, "mean_absolute_difference_in_changes_between_members_as_percent_of_their_mean_size": 26.1}, "RPBE against r²SCAN+rVV10": {"on_each_member's_sign": {"agree": 0, "disagree": 7}, "on_each_pair's_order": {"agree": 16, "disagree": 3, "too_close_to_tell": 2}, "mean_difference": 2.76, "mean_absolute_difference_as_percent_of_the_mean_size": 164.9, "mean_absolute_difference_in_changes_between_members_as_percent_of_their_mean_size": 205.0}}}, {"quantity": "the reaction energy, in eV"}]}